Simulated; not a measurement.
{"formula": "CsK2ScF6", "space_group": "P2_1/c", "property": "Bader charges", "method": {"name": "r²SCAN, with Bader's analysis of the density", "program": "our DFT code", "known_error": "In our tests on over 100 crystals, our DFT code's and VASP's mean charges of an element differed by 0.01 e in the median, and by about 0.3 e at most, in perchlorates, where our DFT code's match a calculation with all the electrons."}, "notes": ["A Bader charge is not an oxidation state: in a salt it's usually smaller, and in an alloy it also counts how the atoms share the space.", "Our own script averages the atoms' charges, and gives any maximum of the density on a bond between two like atoms of a non-metal or metalloid to those atoms.", "The remaining notes are on the crystal's structure and ground state.", "The gap of a halide in r²SCAN is typically 25 to 35% too narrow, by our tests."], "structure": {"cell": {"a": 6.273, "b": 6.842, "c": 10.791, "beta": 124.12}, "sites": [["Cs", "2a", 0, 0, 0], ["K", "4e", 0.218, 0.0284, 0.7257], ["Sc", "2d", 0.5, 0, 0.5], ["F", "4e", 0.2057, 0.1463, 0.4818], ["F", "4e", 0.2432, 0.7175, 0.8779], ["F", "4e", 0.4322, 0.1262, 0.3109]], "relaxed_in": "r²SCAN", "starting_structure": "a calculated one from the Alexandria database"}, "values": {"mean_charges_e": {"Cs": 0.92, "K": 0.9, "Sc": 2.23, "F": -0.83}, "mean_basin_volumes_Å3": {"Cs": 36.4, "K": 19.9, "Sc": 8.1, "F": 17.4}}, "ground_state": {"method": "r²SCAN", "program": "our DFT code", "energy_above_hull_meV_per_atom": 40, "magnetic_order": "none"}, "run_times": {"this_property": ["Our DFT code, r²SCAN single point with Bader charges (20 atoms, 96 k-points): 14 s on 16 vCPUs (Intel Xeon)."]}}